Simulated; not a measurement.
{"title": "SiH₃* → SiH₂* + H*, at the two atoms of one dimer (Ge–SiH₃ and Ge–H) on Ge(001)-2×1", "sort": "decomposition of an adsorbed fragment", "process": "epitaxy on Ge from the vapour, or its doping, pretreatment or contamination", "equation": "SiH₃* → SiH₂* + H*", "surface": "Ge(001)-2×1: rows of dimers, eight to a cell. It is clean but for the reacting site. The site is the two atoms of one dimer (Ge and Ge), of which the first bears SiH₃ and the second H. In the equation, * marks a group on the surface.", "series": [{"series": "decomposition of an adsorbed fragment, as the crystal changes (reaction: SiH₃* → SiH₂* + H*; face: (001)-2×1; cover of the other sites: none; site: the two atoms of one dimer; other atom's group: H)", "what_changes": "the crystal", "here": "Ge, at the two atoms of one dimer (Ge–SiH₃ and Ge–H)"}, {"series": "decomposition of an adsorbed fragment, as the reaction changes (crystal: Ge; face: (001)-2×1; cover of the other sites: none; site: the two atoms of one dimer; other atom's group: H)", "what_changes": "the reaction", "here": "SiH₃* → SiH₂* + H*, at the two atoms of one dimer (Ge–SiH₃ and Ge–H)"}, {"series": "decomposition of an adsorbed fragment, as the site changes (reaction: SiH₃* → SiH₂* + H*; crystal: Ge; face: (001)-2×1; cover of the other sites: none; other atom's group: H)", "what_changes": "the site", "here": "at the two atoms of one dimer (Ge–SiH₃ and Ge–H)"}, {"series": "decomposition of an adsorbed fragment, as the site's atoms change (reaction: SiH₃* → SiH₂* + H*; crystal: Ge; face: (001)-2×1; cover of the other sites: none; site: the two atoms of one dimer; other atom's group: H)", "what_changes": "the site's atoms", "here": "at the two atoms of one dimer (Ge–SiH₃ and Ge–H)"}, {"series": "decomposition of an adsorbed fragment, as the strain changes (reaction: SiH₃* → SiH₂* + H*; crystal: Ge; face: (001)-2×1; cover of the other sites: none; other atom's group: H; at the two atoms of one dimer (Ge–SiH₃ and Ge–H))", "what_changes": "the strain", "here": "none"}], "method": {"slab": "The slab has 7 atomic layers, and was built at the bulk's r²SCAN+rVV10 lattice constants. Its lowest two layers are held, as is the underside's ending of H. The top's reconstruction and cover were chosen, and weren't tested against others. For this record DFT relaxed all but the 64 held atoms of the slab's 149 (Ge₁₁₂SiH₃₆), in a periodic cell of 16.00 by 16.00 Å at 90° (2.56 nm²) that is 25 Å high.", "dft": "Plane-wave PAW DFT in our DFT code, with a cutoff of 510 eV (around which the plane waves fade out), the single k-point (0.25, 0.25), Gaussian smearing of 0.02 eV and a dipole correction. Structures were converged on r²SCAN+rVV10's own forces, to 0.03 eV/Å unless a doubt says otherwise, by our optimiser, in which a learned potential only chooses the next point. Each energy is then a single point with a search for lower electronic states, magnetic ones included. The values in HSE06-D3(BJ), rev-vdW-DF2 and RPBE are such single points on r²SCAN+rVV10's structures, and not those methods' own minima or saddles. RPBE has no dispersion term, so can put a state that dispersion binds, as it does a large adsorbed molecule, far too high.", "search": "Paths were searched with the potential PET-MAD (PET-MAD-S 1.6, learned from r²SCAN without spin), with D3(BJ) added. From 7 choices of reacting atoms it relaxed 97 poses with the bonds half made, tried to climb from 7 of them to saddles, and drove the bonds from 10 other starts, and found 6 paths, repeats included. The choices were of these sorts: the group's H moves to a surface Ge atom that is two bonds from its site, and its Si atom bonds to a surface Ge atom that is bonded to its site; the group's H moves to a surface Ge atom that is two bonds from its site, and its Si atom bonds to a surface Ge atom that is two bonds from its site; the group's H moves to a surface Ge atom that is three or more bonds from its site, and its Si atom bonds to a surface Ge atom that is bonded to its site; the group's H moves to a surface Ge atom that is three or more bonds from its site, and its Si atom bonds to a surface Ge atom that is two bonds from its site. One of the lowest paths was then tried in DFT. Each saddle has a negative curvature in DFT, and was followed down on both sides. A lower path, or another reaction altogether, may exist.", "zero_point_terms": "They are harmonic, from the vibrations of 13 atoms at and around the reacting bonds, with all the others held. Each is for r²SCAN+rVV10's own states, and needn't suit a method whose value is between others.", "warnings": "The optimiser's points go through the program's interface for dynamics, which can warn of a trajectory's energy whenever the search jumps to an unrelated structure. A real change of electronic state at a given structure shows against its single point, and is then listed as a doubt."}, "known_errors": ["This sort of step missed our check against measurements. Against a barrier that we estimated from the measured lifetime of SiH₃ on Si(001) and an assumed prefactor, with zero-point terms added and the lowest of our mechanisms, r²SCAN+rVV10 was 0.34 eV too low (36% of its size). On the same structures the error was 0.34 eV (37%) in HSE06-D3(BJ), 0.53 eV (56%) in rev-vdW-DF2, 0.40 eV (43%) in RPBE.", "In 94 random steps of this kind, a second search with two to four times the tries found a path more than 0.1 eV lower, or one with no barrier, in 6, where barriers averaged 1.0 eV. Six slower ones hadn't ended, and neither search can find a mechanism that wasn't among its routes.", "On our structures, mostly of non-metals, VASP's single points repeated 133 of r²SCAN+rVV10's barriers to 0.008 eV on average (1% of their mean size), and 159 reaction energies to 0.012 eV (1%). A finer k-mesh moved such values by under 0.01 eV on average (under 1%), and by 0.17 eV at most.", "Energies are electronic ones, extrapolated to no smearing, with no zero-point, thermal or entropy terms and no spin–orbit coupling. They hold for this slab and coverage, and the slab's size wasn't varied for this case."], "doubts": ["Some of these results are doubtful; see the notes after them."], "reacting_bonds": {"site_and_mechanism": "the group's H moves to a surface Ge atom that is three or more bonds from its site, and its Si atom bonds to a surface Ge atom that is two bonds from its site", "bonds_to_form": ["H147–Ge10", "Si146–Ge15"], "bonds_to_break": ["Si146–H147"]}, "outcome": "Two saddles were found on the path.", "values": [{"quantity": "barrier", "definition": "The energy of saddle 1 less that of the surface before the step. It's the path's largest rise from a minimum to a later saddle.", "eV": {"r²SCAN+rVV10": 1.3, "HSE06-D3(BJ)": 1.41, "rev-vdW-DF2": 1.37, "RPBE": 1.51}, "agreement": "The slab's 3 methods with dispersion span 0.11 eV, or 8% of r²SCAN+rVV10's value.", "zero_point_term_to_add_eV": {"r²SCAN+rVV10": -0.11}}, {"quantity": "reverse barrier", "definition": "The energy of saddle 1 less that of the path's end. It's the largest such rise on the way back from the path's end.", "eV": {"r²SCAN+rVV10": 1.14, "HSE06-D3(BJ)": 1.11, "rev-vdW-DF2": 0.83, "RPBE": 0.89}, "agreement": "The slab's 3 methods with dispersion span 0.31 eV, or 27% of r²SCAN+rVV10's value.", "zero_point_term_to_add_eV": {"r²SCAN+rVV10": -0.1}}, {"quantity": "reaction energy", "definition": "The energy of the path's end less that of the surface before the step. It's negative where the step releases energy. The product is the minimum in which this path ends, and may not be the lowest.", "eV": {"r²SCAN+rVV10": 0.16, "HSE06-D3(BJ)": 0.3, "rev-vdW-DF2": 0.54, "RPBE": 0.62}, "agreement": "The slab's 3 methods with dispersion agree on the sign, and span 0.38 eV, or 238% of r²SCAN+rVV10's value. RPBE, without dispersion, has the same sign as r²SCAN+rVV10.", "zero_point_term_to_add_eV": {"r²SCAN+rVV10": -0.01}}, {"quantity": "reaction energy to the lowest product found", "definition": "The same equation's energy, to the lowest product of a separate search over sites and conformers, which was built by rule and relaxed by DFT. No path to that product was calculated. This case's series take this value. Its route or site, before it relaxed: the group's Si atom bridges to a Ge atom of the next dimer along the row, and what it loses takes that dimer's other atom. In it Ge15 is bonded to Ge27, Si146, Ge16 and Ge31; Ge16 is bonded to H147, Ge28, Ge32 and Ge15; Si146 is bonded to H149, H148, Ge11 and Ge15; H147 is bonded to Ge16. Its total moment in r²SCAN+rVV10 is 0.0 μB, unlike that of the path's end.", "eV": {"r²SCAN+rVV10": -0.24, "HSE06-D3(BJ)": -0.17, "rev-vdW-DF2": -0.04, "RPBE": 0.05}, "agreement": "The slab's 3 methods with dispersion agree on the sign, and span 0.20 eV, or 83% of r²SCAN+rVV10's value. RPBE, without dispersion, has the opposite sign to r²SCAN+rVV10."}], "rate_constants": {"about": "log₁₀ of rates in s⁻¹ over one saddle at one site, by harmonic transition-state theory. Each takes its method's energies, and r²SCAN+rVV10's quantum vibrations of the atoms that the zero-point terms cover, with those under 50 cm⁻¹ raised to that. The spread is that of the methods with dispersion. It isn't the whole error, since tunnelling, other paths, anharmonic motion and the other atoms' entropy are left out. None is given where a barrier is too low for the theory, or from a molecule that the method binds by under 3kT. They haven't been checked against measurements, and aren't rates of growth or etching.", "tables": [{"of": "From the surface before the step over saddle 1.", "rates": [{"celsius": 300, "log10_per_second": {"r²SCAN+rVV10": 2.0, "HSE06-D3(BJ)": 1.1, "rev-vdW-DF2": 1.4, "RPBE": 0.2}, "spread_in_decades": 0.9}, {"celsius": 400, "log10_per_second": {"r²SCAN+rVV10": 3.6, "HSE06-D3(BJ)": 2.8, "rev-vdW-DF2": 3.1, "RPBE": 2.1}, "spread_in_decades": 0.8}, {"celsius": 500, "log10_per_second": {"r²SCAN+rVV10": 4.8, "HSE06-D3(BJ)": 4.1, "rev-vdW-DF2": 4.4, "RPBE": 3.5}, "spread_in_decades": 0.7}]}, {"of": "Backwards from the path's end over saddle 1.", "rates": [{"celsius": 300, "log10_per_second": {"r²SCAN+rVV10": 4.7, "HSE06-D3(BJ)": 5.0, "rev-vdW-DF2": 7.4, "RPBE": 6.9}, "spread_in_decades": 2.7}, {"celsius": 400, "log10_per_second": {"r²SCAN+rVV10": 6.1, "HSE06-D3(BJ)": 6.4, "rev-vdW-DF2": 8.4, "RPBE": 8.0}, "spread_in_decades": 2.3}, {"celsius": 500, "log10_per_second": {"r²SCAN+rVV10": 7.2, "HSE06-D3(BJ)": 7.4, "rev-vdW-DF2": 9.2, "RPBE": 8.9}, "spread_in_decades": 2.0}]}]}, "notes": ["Where two minima follow each other on the path, the saddle between them wasn't located. They can differ in conformation or in bonding."], "states": {"about": "All of these are r²SCAN+rVV10's, unless a key names another method. An atom's number is its place in the cell, and a bonded neighbour is any atom within about 1.3 times the sum of the covalent radii, which at a saddle can be a mere contact. Energies count from the surface before the step, with any arriving gas far away. An imaginary wavenumber is from DFT's curvature along a direction that the optimiser's model gave, so its size is a lower limit. Stiff vibrations are the harmonic ones above 1300 cm⁻¹, of the atoms around the reacting bonds alone. Bader's charges are left out where their basins were doubtful, and on a slab with covalent bonds between like atoms, where their signs can mislead. Löwdin's are on another scale, and are too positive by the electrons that their orbitals miss, as their mean shows. Atoms' moments are Hirshfeld's. A slab's gap and edges are those of the whole thin slab at its k-points, surface states and underside included, so they aren't the material's own. Those points omit Γ, so they can overstate even the slab's gap, and serve only to compare states. The dipole is the whole cell's, and is positive where its positive end is on top.", "in_order": [{"state": "the surface before the step", "is": "a minimum", "energy_eV": 0.0, "lengths_Å": {"H147–Ge10": 4.05, "Si146–Ge15": 4.93, "Si146–H147": 1.49}, "stiff_vibrations_per_cm": [2193, 2210, 2217], "bonded_neighbours_Å": {"Ge10": "Ge22 2.44, Ge26 2.44, Ge9 2.53", "Ge15": "Ge31 2.44, Ge27 2.44, Ge16 2.51", "Si146": "H148 1.49, H149 1.49, H147 1.49, Ge11 2.37", "H147": "Si146 1.49"}, "loewdin_charges_e": {"Ge10": 0.2, "Ge15": 0.2, "Si146": 0.45, "H147": -0.07, "mean of all atoms": 0.03}, "gap_eV": {"r²SCAN+rVV10": 0.75, "HSE06-D3(BJ)": 1.1}, "band_edges_from_the_vacuum_eV": {"r²SCAN+rVV10": {"highest_filled": -5.11, "lowest_empty": -4.36}, "HSE06-D3(BJ)": {"highest_filled": -5.22, "lowest_empty": -4.11}}, "dipole_e_Å": -0.06}, {"state": "the path's start", "is": "a minimum", "energy_eV": 0.0, "lengths_Å": {"H147–Ge10": 3.98, "Si146–Ge15": 4.93, "Si146–H147": 1.49}}, {"state": "saddle 1", "is": "a saddle", "energy_eV": 1.3, "lengths_Å": {"H147–Ge10": 1.64, "Si146–Ge15": 5.02, "Si146–H147": 2.08}, "angles_deg": {"Si146–H147–Ge10": 142, "H147–Si146–Ge15": 113}, "imaginary_wavenumber_per_cm": 657, "stiff_vibrations_per_cm": [1414, 2163, 2196], "bonded_neighbours_Å": {"Ge10": "H147 1.64, Ge22 2.45, Ge26 2.45, Ge9 2.65", "Ge15": "Ge31 2.44, Ge27 2.44, Ge16 2.52", "Si146": "H149 1.49, H148 1.49, Ge11 2.40", "H147": "Ge10 1.64"}, "loewdin_charges_e": {"Ge10": 0.1, "Ge15": 0.2, "Si146": 0.35, "H147": -0.05, "mean of all atoms": 0.03}, "moments_muB": {"cell": 0.0, "Ge9": 0.45, "Si146": -0.4}, "gap_eV": {"r²SCAN+rVV10": 0.57, "HSE06-D3(BJ)": 0.84}, "dipole_e_Å": -0.03}, {"state": "intermediate 1", "is": "a minimum", "energy_eV": 1.03, "lengths_Å": {"H147–Ge10": 1.54, "Si146–Ge15": 4.92, "Si146–H147": 3.91}}, {"state": "intermediate 2", "is": "a minimum", "energy_eV": 1.04, "lengths_Å": {"H147–Ge10": 1.54, "Si146–Ge15": 4.76, "Si146–H147": 4.13}}, {"state": "saddle 2", "is": "a saddle", "energy_eV": 1.11, "lengths_Å": {"H147–Ge10": 1.54, "Si146–Ge15": 3.69, "Si146–H147": 4.35}, "angles_deg": {"Si146–H147–Ge10": 113, "H147–Si146–Ge15": 114}, "imaginary_wavenumber_per_cm": 74, "stiff_vibrations_per_cm": [2040, 2165, 2200], "bonded_neighbours_Å": {"Ge10": "H147 1.54, Ge22 2.46, Ge26 2.46, Ge9 2.52", "Ge15": "Ge27 2.44, Ge31 2.46, Ge16 2.54", "Si146": "H149 1.49, H148 1.49, Ge11 2.34", "H147": "Ge10 1.54"}, "loewdin_charges_e": {"Ge10": 0.09, "Ge15": 0.17, "Si146": 0.34, "H147": -0.02, "mean of all atoms": 0.03}, "moments_muB": {"cell": 0.0, "Si146": -0.59, "Ge9": 0.52}, "gap_eV": {"r²SCAN+rVV10": 0.63, "HSE06-D3(BJ)": 0.93}, "dipole_e_Å": -0.03}, {"state": "the path's end", "is": "a minimum", "energy_eV": 0.16, "lengths_Å": {"H147–Ge10": 1.54, "Si146–Ge15": 2.46, "Si146–H147": 4.62}, "stiff_vibrations_per_cm": [2040, 2151, 2175], "bonded_neighbours_Å": {"Ge10": "H147 1.54, Ge22 2.46, Ge26 2.46, Ge9 2.52", "Ge15": "Ge27 2.45, Ge16 2.52, Ge31 2.54, Si146 2.46", "Si146": "H148 1.49, H149 1.49, Ge11 2.45, Ge15 2.46", "H147": "Ge10 1.54"}, "loewdin_charges_e": {"Ge10": 0.09, "Ge15": -0.04, "Si146": 0.38, "H147": -0.02, "mean of all atoms": 0.03}, "moments_muB": {"cell": 2.0, "Ge16": 0.53, "Ge9": 0.52}, "gap_eV": {"r²SCAN+rVV10": 0.69, "HSE06-D3(BJ)": 1.01}, "dipole_e_Å": -0.02}]}, "structures": {"about": "Positions in Å of the reacting groups and the atoms that hold them, with the vacuum along +z. The slab is periodic in its plane, so two bonded atoms may be printed a cell apart. The minima and saddles are r²SCAN+rVV10's.", "the path's start": "Ge9 0.63 8.00 15.74; Ge10 3.02 8.00 14.92; Ge11 8.82 8.00 15.35; Ge15 9.04 12.04 14.94; Ge16 11.42 11.98 15.74; Ge22 3.91 5.87 14.14; Ge26 3.91 10.13 14.14; Ge27 8.11 9.97 14.05; Ge31 8.09 14.14 14.14; Si146 7.73 8.01 17.45; H147 6.26 8.11 17.22; H148 8.01 6.75 18.19; H149 8.17 9.17 18.27", "saddle 1": "Ge9 0.94 8.00 15.50; Ge10 3.58 8.00 15.27; Ge11 8.60 8.00 15.35; Ge15 9.02 12.04 14.93; Ge16 11.39 11.99 15.76; Ge22 3.94 5.89 14.08; Ge26 3.94 10.12 14.08; Ge27 8.09 9.98 13.99; Ge31 8.08 14.14 14.13; Si146 6.72 8.01 16.84; H147 4.68 8.00 16.49; H148 6.63 6.80 17.71; H149 6.62 9.23 17.68", "saddle 2": "Ge9 0.84 8.00 15.36; Ge10 3.36 8.00 15.30; Ge11 8.84 8.05 15.30; Ge15 9.01 11.96 15.00; Ge16 11.43 11.96 15.77; Ge22 3.89 5.90 14.13; Ge26 3.91 10.10 14.14; Ge27 8.13 9.96 13.92; Ge31 8.09 14.09 14.17; Si146 8.00 9.16 17.19; H147 3.83 8.00 16.76; H148 8.35 8.78 18.58; H149 6.56 9.52 17.08", "the path's end": "Ge9 0.85 8.00 15.36; Ge10 3.37 8.00 15.29; Ge11 8.78 8.27 15.35; Ge15 8.69 11.79 15.34; Ge16 11.21 11.93 15.35; Ge22 3.89 5.90 14.13; Ge26 3.93 10.10 14.13; Ge27 8.18 10.01 13.73; Ge31 8.08 14.02 14.27; Si146 7.99 10.01 16.88; H147 3.84 8.00 16.76; H148 8.42 10.01 18.31; H149 6.50 9.97 16.83"}, "notes_on_the_results": {"doubts": ["The total spin changes between saddle 2 and the path's end. The crossing between the spin states wasn't calculated, and may lie higher or slow the step."]}, "run_times": ["relaxations with the learned potential PET-MAD and D3(BJ) (149 atoms): 50 s on 8 vCPUs (AMD EPYC).", "r²SCAN+rVV10 relaxation in our DFT code, with the learned potential PET-MAD choosing the steps, 12 runs (149 to 151 atoms): 128 to 1,941 s each on 16 vCPUs (AMD EPYC, Intel Xeon).", "r²SCAN+rVV10 single point in our DFT code, with a search for lower electronic states, 28 runs (149 atoms): 210 to 1,469 s each on 16 vCPUs (AMD EPYC, AMD EPYC 9755, Intel Xeon, Intel Xeon 6975P-C, Intel Xeon Platinum 8375C).", "search for the step's paths with the learned potential PET-MAD and D3(BJ) (149 atoms): 3,904 s on 16 vCPUs (Intel Xeon).", "r²SCAN+rVV10 search for saddles and their ends in our DFT code, with the learned potential PET-MAD choosing the steps, 4 runs (149 atoms): 11,813 to 54,780 s each on 16 vCPUs (AMD EPYC, Intel Xeon).", "rev-vdW-DF2 single point in our DFT code, with a search for lower electronic states, 2 runs (149 atoms): 214 to 254 s each on 16 vCPUs (Intel Xeon).", "RPBE single point in our DFT code, with a search for lower electronic states, 2 runs (149 atoms): 241 to 302 s each on 16 vCPUs (AMD EPYC, Intel Xeon).", "HSE06-D3(BJ) single point in our DFT code, with a search for lower electronic states, 2 runs (149 atoms): 38 to 39 s each on one H100.", "rev-vdW-DF2 single points on 3 structures in our DFT code, with a search for lower electronic states, 2 runs (149 atoms): 1,317 to 1,350 s each on 16 vCPUs (AMD EPYC).", "RPBE single points on 3 structures in our DFT code, with a search for lower electronic states, 2 runs (149 atoms): 1,079 to 2,269 s each on 16 vCPUs (AMD EPYC, Intel Xeon).", "HSE06-D3(BJ) single points on 3 structures in our DFT code, with a search for lower electronic states, 2 runs (149 atoms): 128 to 135 s each on one H100.", "r²SCAN+rVV10 force constants by finite differences in our DFT code, 7 runs (149 atoms): 1,964 to 15,887 s each on 16 vCPUs (AMD EPYC, Intel Xeon).", "search for the lowest product with the learned potential PET-MAD and D3(BJ) (149 atoms): 793 s on 16 vCPUs (AMD EPYC)."]}